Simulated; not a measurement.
{"step": "C2H6* → 2 CH3*", "face": "δ-Ni₂Si(100)", "about": "Part of a network of reactions for the thermal atomic layer deposition of Ni2Si on itself. The slab was cut from the crystal at rev-vdW-DF2's lattice (a = 5.016, b = 3.715, c = 7.040 Å), and is 6.9 Å thick, with its lowest 44% of atoms held and Ni outermost. In rev-vdW-DF2 it had the lowest surface energy, by only 1 to 3%, of 57 endings of 9 low-index faces that aren't polar, each in its smallest cell, at chemical potentials midway between those of the film's equilibria with its two neighbouring solids. In rev-vdW-DF2's tests of this slab with Cl, CO and an adatom, a finer k-mesh than the energies' moved an energy of adsorption by up to 0.007 eV (0.5%), a wider cell (where the site was the same) by 0.009 eV (0.7%), and more held layers by 0.07 eV (5.0%), where the percentages are of those energies' mean size. The film is taken to be this form of the crystal, though it may grow in another, or be amorphous.", "method": "Plane-wave PAW DFT in our DFT code. rev-vdW-DF2 made the structures and vibrations, from starts that learned potentials proposed, and r²SCAN+rVV10, optB88-vdW and RPBE are single points on those structures. optB88-vdW is close kin to rev-vdW-DF2, so their agreement shows little, and RPBE has no dispersion, so it binds large fragments too weakly. A star marks what is adsorbed. Each fragment is alone in its cell on a clean face, where a film that grows is crowded and rough. Energies are electronic, with no zero-point energy unless they say so. The slab is Ni48Si24, with its lowest 32 atoms held, in a cell of 1.05 nm² by 22.5 Å, with a dipole correction. Its k-mesh is 2×2 shifted for structures and 3×3 for energies, which are extrapolated from a Gaussian smearing of 0.2 eV. Each energy had a search for lower electronic states. rev-vdW-DF2's also tested for a magnet, and the other methods have spin only where it found one. Wavenumbers are with the slab held still, so by the reduced mass the stretch of a bond to one of its atoms is too low, by up to about half where that atom is much the lighter. Reactants and products are each at their lowest found, and apart, from runs that aren't among those timed here. Free molecules and solids were relaxed in rev-vdW-DF2 too, in cells and meshes of their own, and each method has one cutoff for them and the slab. Atoms count as bonded within 1.22 times the sum of their covalent radii plus 0.1 Å, and hollows of different stacking aren't told apart.", "search": "The learned potential PET-MAD began 18 scans and 40 guesses with the bonds half made, and refined the lowest, which it also tried at 24 other places. Another learned potential climbed from 32 copies of the lowest tops. DFT tried 2 of the lowest paths, and a lower one may exist. Moves between sites and conformers are taken to be faster than the step. One calculator jumped between all these structures, which is the likely cause of any warning on its trajectory's energy.", "known_errors": ["Against 15 barriers of small molecules on Ru, Rh, Ir and NiAl, derived from measurements (three are those of functionals that match molecular beams, one of them RPBE), the mean absolute error was 0.41 eV (46% of the mean size) in rev-vdW-DF2, 0.50 (55%) in r²SCAN+rVV10, 0.35 (39%) in optB88-vdW and 0.16 (18%) in RPBE. On average rev-vdW-DF2 put the 7 from the gas 0.56 eV (77%) too low, the 5 splittings on the surface 0.29 eV (31%) too low and the 3 recombinations 0.28 eV (22%) too high. In rev-vdW-DF2, 29 differences between them of over 0.2 eV (0.87 on average) were 58% off, and 86% had the right sign. So rev-vdW-DF2 missed our pass mark (0.2 eV and 25%, with differences under 50% off and 85% right in sign). RPBE met it. Trends between faces are barely tested. No measured case had a halogen, a precursor or a large ligand, or was on Mo or a silicide.", "A random 162 steps were searched again on PET-MAD alone, about three times as hard and from another seed. In rev-vdW-DF2 its top was over 0.1 eV lower (about 14% of a typical barrier) in 24, and that much higher in 11. Only 10 of the lower ones were converged saddles that lead to the products, and those were at most 0.5 eV lower.", "As a test of the program alone, VASP made r²SCAN+rVV10 single points on the same structures for 1099 steps of smaller fragments without spin. Its barriers differed from our DFT code's by a mean 0.004 eV (0.6% of their mean size), and by at most 0.03."], "outcome": "The top is a saddle that was converged on DFT's forces, with a negative curvature along its mode. DFT relaxations from its two sides gave the structures before and after it. Those could stop at 0.05 eV/Å, so either may be a shelf and no true minimum.", "top_above_the_reactants_eV": {"rev-vdW-DF2": 1.87, "r²SCAN+rVV10": 1.92, "optB88-vdW": 1.95, "RPBE": 2.11, "range": "0.24 eV, 12% of their mean size (0.08 eV without RPBE)"}, "top_above_the_free_molecule_eV": {"rev-vdW-DF2": 1.49, "r²SCAN+rVV10": 1.43, "optB88-vdW": 1.55, "RPBE": 2.19, "range": "0.76 eV, 46% of their mean size (0.12 eV without RPBE)", "signs": "agree"}, "reaction_energy_eV": {"rev-vdW-DF2": 0.22, "r²SCAN+rVV10": 0.07, "optB88-vdW": 0.3, "RPBE": 0.56, "range": "0.49 eV, 170% of their mean size (0.23 eV without RPBE)", "signs": "agree"}, "rates": {"about": "By transition-state theory, at kT/h over the highest in free energy of the top and the two sides, with no tunnelling, diffusion or count of equivalent paths. Where two fragments meet, a constant is per site, and is to be multiplied by both coverages. The adsorbate's atoms vibrate harmonically on a rigid slab, with imaginary modes and those under 50 cm⁻¹ raised to that, which understates the entropy of what is loosely bound.", "°C": [200, 300, 400], "forward": {"rev-vdW-DF2_zero_point_change_to_the_top_eV": -0.13, "rev-vdW-DF2_prefactor_over_the_top_at_300_°C_per_s": "6.5e+11", "log10_rate_constant_per_s": {"rev-vdW-DF2": [-6.8, -3.5, -1.2], "r²SCAN+rVV10": [-7.3, -4.0, -1.6], "optB88-vdW": [-7.7, -4.2, -1.8], "RPBE": [-9.4, -5.6, -3.0], "range": [2.6, 2.1, 1.8], "range_without_RPBE": [0.9, 0.7, 0.6]}}, "backward": {"rev-vdW-DF2_zero_point_change_to_the_top_eV": -0.02, "rev-vdW-DF2_prefactor_over_the_top_at_300_°C_per_s": "2.4e+13", "log10_rate_constant_per_s": {"rev-vdW-DF2": [-4.0, -0.9, 1.2], "r²SCAN+rVV10": [-6.2, -2.7, -0.3], "optB88-vdW": [-4.1, -1.0, 1.2], "RPBE": [-3.0, -0.1, 1.9], "range": [3.2, 2.6, 2.2], "range_without_RPBE": [2.2, 1.8, 1.5]}}, "from_the_gas": {"about": "Of an ideal gas that is trapped at every collision, and then either leaves or takes this step, on 15 sites a nm².", "collisions_per_site_and_s_at_10_Pa": [15000.0, 13000.0, 12000.0], "log10_chance_per_collision": {"rev-vdW-DF2": [-17.9, -15.1, -13.2], "r²SCAN+rVV10": [-17.3, -14.6, -12.8], "optB88-vdW": [-18.5, -15.7, -13.6], "RPBE": [-25.3, -21.3, -18.4], "range": [8.0, 6.7, 5.6], "range_without_RPBE": [1.2, 1.1, 0.8]}}}, "in_rev-vdW-DF2": {"apart": {"C2H6*": "H to 1 Ni", "CH3*": "C to 1 Ni and 1 Si; H to 1 Ni"}, "along_the_path": {"before": {"eV_against_the_top_on_the_structures_mesh": -1.8, "parting_C1–C5_Å": 1.52, "bonded": "no bond to the slab"}, "top": {"eV_against_the_top_on_the_structures_mesh": 0.0, "parting_C1–C5_Å": 1.99, "bonded": "C to 1 Ni (×2); H to 1 Ni"}, "after": {"eV_against_the_top_on_the_structures_mesh": -1.37, "parting_C1–C5_Å": 3.56, "bonded": "C to 1 Si; C to 2 Ni"}}, "at_the_top": {"bonds_to_the_slab_Å": {"C1–Ni(s)": [2.04], "C5–Ni(s)": [2.01], "H7–Ni(s)": [1.81]}, "own_bonds_Å": {"C1–H2": 1.1, "C1–H3": 1.1, "C1–H4": 1.09, "C5–H6": 1.1, "C5–H7": 1.16, "C5–H8": 1.1}, "bader_charge_e": -0.11, "bader_charges_e": {"C1": -0.14, "H2": 0.04, "H3": 0.04, "H4": 0.04, "C5": -0.14, "H6": 0.04, "H7": -0.01, "H8": 0.04}, "work_function_eV": {"clean": 4.95, "with_it": 4.33}, "d_band_centre_of_the_bonded_atoms_when_clean_eV": -1.48, "largest_move_of_a_slab_atom_Å": 0.3, "wavenumbers_cm-1": "483i 87 117 120 147 363 375 390 663 770 834 855 1184 1232 1296 1374 1382 1417 2200 2939 2979 3042 3046 3060", "structure_Å": "C1 0.00 0.00 2.14; H2 0.26 -1.05 1.93; H3 -1.06 0.23 1.96; H4 0.22 0.20 3.19; C5 1.36 1.44 1.89; H6 0.81 2.17 2.49; H7 1.98 2.11 1.17; H8 2.13 0.93 2.47; Ni(s) 0.55 0.58 0.26; Ni(s) 2.21 2.33 -0.61"}}, "notes": ["No barrier was sought between the gas and its adsorbed state."], "run_times": ["a search for a fragment's poses with the learned potential PET-MAD (80 atoms): 222 s on 16 vCPUs (AMD EPYC).", "a search for a step's saddles with the learned potential PET-MAD (80 atoms): 1,467 s on 16 vCPUs (AMD EPYC).", "rev-vdW-DF2 search for a saddle and its ends in our DFT code, with the learned potential PET-MAD choosing the steps (80 atoms): 761 s on 16 vCPUs (AMD EPYC).", "rev-vdW-DF2 relaxation of a slab in our DFT code (72 atoms): 23 s on 16 vCPUs (AMD EPYC).", "rev-vdW-DF2 single point on a slab in our DFT code, with a search for lower electronic states, 3 runs (72 to 80 atoms): 21 to 200 s each on 16 vCPUs (AMD EPYC).", "r²SCAN+rVV10 single point on a slab in our DFT code, with a search for lower electronic states, 2 runs (72 to 80 atoms): 89 to 208 s each on 16 vCPUs (AMD EPYC).", "optB88-vdW single point on a slab in our DFT code, with a search for lower electronic states, 2 runs (72 to 80 atoms): 32 to 44 s each on 16 vCPUs (AMD EPYC).", "RPBE single point on a slab in our DFT code, with a search for lower electronic states, 2 runs (72 to 80 atoms): 25 to 26 s each on 16 vCPUs (AMD EPYC).", "searches for saddles and their ends with a learned potential, and not DFT (80 atoms): 36 s on one shared H100.", "rev-vdW-DF2 force constants of an adsorbate by finite differences in our DFT code, 2 runs (80 atoms): 263 to 325 s each on 16 vCPUs (AMD EPYC)."]}